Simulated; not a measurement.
{"formula": "Nb2PdGa", "space_group": "P4/mmm", "property": "plasma frequency and Fermi velocity", "method": {"name": "r²SCAN", "program": "The DFT code and BoltzTraP2 26.3.1", "known_error": "In our tests on 28 metals, its plasma frequencies missed the measured ones by 13% in the median and were mostly too high, most of all in the magnets Fe and FeSn, at 1.7 and 2.6 times the measured."}, "notes": ["BoltzTraP2 interpolated the bands from 292 irreducible k-points. The sums over the Fermi surface are at 300 K, without spin–orbit coupling. The plasma frequency is Drude's, unscreened. All electrons are taken to have one mean free path λ, which isn't calculated. Correlations that make electrons heavier are left out."], "structure": {"cell": {"a": 3.852, "c": 4.358}, "sites": [["Nb", "2e", 0, 0.5, 0.5], ["Pd", "1a", 0, 0, 0], ["Ga", "1c", 0.5, 0.5, 0]], "relaxed_in": "r²SCAN", "starting_structure": "a calculated one from the Alexandria database"}, "values": {"plasma_frequency_eV": 5.85, "rms_fermi_velocity_1e5_m_per_s": 5.83, "resistivity_times_mean_free_path_1e-16_ohm_m2": 9.23, "lowest_plasma_frequency_eV": 4.8, "highest_plasma_frequency_eV": 6.31, "resistivity_times_mean_free_path_along_best_axis_1e-16_ohm_m2": 7.95, "resistivity_times_mean_free_path_along_worst_axis_1e-16_ohm_m2": 13.6}, "ground_state": {"method": "r²SCAN", "program": "dft", "energy_above_hull_meV_per_atom": 93, "magnetic_order": "none"}, "notes_on_the_results": {"notes": ["The plasma frequency is 6.31 eV in the ab plane and 4.80 along c, with a root mean square of 5.85. On their own k-mesh, these sums have 0.62 states per eV and atom at the Fermi level.", "The resistivity times λ is 7.95 × 10⁻¹⁶ Ω m² in the ab plane and 13.6 along c, with a harmonic mean of 9.23."]}, "run_times": {"this_property": ["r²SCAN single point with band energies, 3 runs (4 atoms, 686 k-points): from 12 s (bands at 320 k-points) to 19 s (bands at 292 k-points) on 4 vCPUs (Intel Xeon), summing to 46 s.", "BoltzTraP2, band interpolation and Boltzmann transport, 2 runs (4 atoms, 4 bands): 9 s (120 irreducible k-points) and 9 s (292 irreducible k-points) on 4 vCPUs (AMD EPYC).", "Together these used 4.3 vCPU-minutes."]}}